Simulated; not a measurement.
{"formula": "AgRhNpO6", "space_group": "P-31c", "property": "band gap", "method": {"name": "HSE06, without phonons or spin–orbit coupling", "program": "dft", "known_error": "We have no test on such magnets, and in our tests on four magnetic dioxides of actinides HSE06 missed the measured gap by 0.3 eV on average."}, "notes": ["HSE06's band edges were sought on its k-mesh, at points where the ground state's bands lie at or near their edges, and where its own levels pointed to a narrower gap. So a place that symmetry doesn't fix is usually taken from those bands, and is only rough.", "HSE06 with spin–orbit coupling isn't set up here for magnets.", "Spin–orbit coupling, which is left out, splits a partly filled f shell, and may change this gap markedly.", "Coordinates of k are in the reciprocal axes of the conventional cell.", "The remaining notes are on the crystal's structure and ground state.", "A partly filled 5f shell has several states in r²SCAN, and a calculation can end in one that is up to 0.1 eV per atom above the lowest, with another gap and another ranking of the magnetic orders.", "The ground state's moments on neptunium are the spins alone, without the orbital moments that spin–orbit coupling brings. The real moments on neptunium, and their order, may be quite different, or they may vanish.", "r²SCAN puts the filled 5f levels of neptunium too high and the empty ones too low, which can close a gap.", "Without a U, r²SCAN can turn an insulating oxide or halide with moments into a metal.", "r²SCAN can give a metal moments that are too large, or that the real one lacks, and can choose the wrong order."], "caution": "Some of these results are doubtful; see the notes after them.", "structure": {"cell": {"a": 5.28, "c": 9.444}, "sites": [["Ag", "2b", 0, 0, 0], ["Rh", "2c", "1/3", "2/3", 0.25], ["Np", "2d", "2/3", "1/3", 0.25], ["O", "12i", 0.0105, 0.3606, 0.1347]], "relaxed_in": "r²SCAN", "starting_structure": "a calculated one from the Alexandria database"}, "values": {"band_gap_eV": 0.1, "gap_type": "indirect, but nearly direct", "valence_top_at": "A", "conduction_bottom_at": "near k = (0.64, −0.32, 0.31)", "least_direct_gap_eV": 0.11, "least_direct_gap_at": "near k = (0.64, −0.32, 0.31)", "band_gap_with_spin_orbit_eV": null}, "ground_state": {"method": "r²SCAN", "program": "dft", "energy_above_hull_meV_per_atom": 61, "band_gap_eV": 0.0, "band_gap_with_spin_orbit_eV": 0.0, "magnetic_order": "antiferromagnetic"}, "notes_on_the_results": {"notes": ["HSE06's state is the lower of two that were found with the d or f orbitals filled differently, by 40 meV per atom.", "HSE06 can hold up moments and open a false gap in a compound of a 4d or 5d metal that is really a metal, as many ruthenates and molybdates are."]}, "run_times": {"this_property": ["HSE06 single point with band energies, 5 runs (18 atoms, 75 k-points, spin-polarised): from 6.5 min (bands at 10 k-points) to 13 min (bands at 21 k-points) on 16 vCPUs (AMD EPYC), summing to 48 min.", "PBEsol+U single point, 4 runs (18 atoms, 12 k-points, spin-polarised): 8 to 19 s each on 4 vCPUs (AMD EPYC), summing to 48 s.", "PBEsol+U search for the lowest filling of the orbitals (18 atoms, 12 k-points, spin-polarised, light settings): 19 s on 4 vCPUs (AMD EPYC).", "Together these used 13 vCPU-hours."]}}